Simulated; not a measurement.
{"formula": "ZrMnAl5", "space_group": "P4/mmm", "property": "orbital make-up of the electronic states", "method": {"name": "r²SCAN, with Löwdin's projections of the states", "program": "our DFT code", "known_error": "In our tests on 61 crystals, our DFT code and VASP agreed within 0.05 eV on a centre and 1 point on a share nine times in ten, but another choice of orbitals often changes a share by 10 to 60% of itself, and typically moves a centre by 0.1 eV, or by 0.3 for an early metal's d and 0.7 for a metal's p."}, "notes": ["Our DFT code projects the states on free atoms' orbitals, made orthogonal by Löwdin's method, and our own script averages over energy, so counts and shares are approximate.", "A shell's centre is the mean energy of the middle 80% of its filled states, over all its element's atoms, and its marks are the means around their 10% and 90% points. Its count includes its share of the bonds, so a formally empty shell has one too.", "Energies are from the Fermi level, and states are counted down to −12 eV, or −17 for Zr 4d and Al 3p. A shell may have gaps between its marks, so its centre is a mean and needn't be a level. Weight in a distant band can pull a mark far out, and the centre too.", "Densities of states are of both spins, and are converged to about 5%, except beside narrow peaks and in dips. Those at the Fermi level are averaged over about 0.1 eV, so beside a steep edge they take in its tail.", "The rest of the states lies in shells that aren't named, such as most elements' outer s, or in no orbital, as between the atoms. Most metals' empty p shells aren't projected on, so their neighbours' counts and shares take in part of that weight.", "The remaining notes are on the crystal's structure and ground state.", "r²SCAN can give a metal moments that are too large, or that the real one lacks, and can choose the wrong order."], "caution": "The crystal's structure or ground state is in some doubt; see the notes after the results.", "structure": {"cell": {"a": 4.174, "c": 6.737}, "sites": [["Zr", "1a", 0, 0, 0], ["Mn", "1b", 0, 0, 0.5], ["Al", "1c", 0.5, 0.5, 0], ["Al", "4i", 0, 0.5, 0.3038]], "relaxed_in": "r²SCAN", "starting_structure": "a calculated one from the Open Quantum Materials Database"}, "values": {"filled_shells": {"Zr 4d": {"electrons_per_atom": 3.4, "centre_eV": -2.53, "lower_mark_eV": -5.6, "upper_mark_eV": -0.5}, "Mn 3d": {"electrons_per_atom": 6.1, "centre_eV": -1.85, "lower_mark_eV": -3.5, "upper_mark_eV": -0.5}, "Al 3p": {"electrons_per_atom": 2.1, "centre_eV": -3.5, "lower_mark_eV": -7.3, "upper_mark_eV": -0.9}}, "states_at_the_fermi_level_per_eV_per_atom": 0.29, "mean_states_per_eV_per_atom_in_ranges_from_the_fermi_level": {"−1.5 to 0 eV": 0.52, "−0.3 to 0 eV": 0.34, "0 to 0.3 eV": 0.22, "0 to 1.5 eV": 0.45}, "shares_at_the_fermi_level_percent": {"Al 3p": 35, "Mn 3d": 31, "Zr 4d": 27, "the rest": 7}, "states_at_the_fermi_level_per_eV_per_atom_of_its_element": {"Zr 4d": 0.55, "Mn 3d": 0.62, "Al 3p": 0.14}}, "ground_state": {"method": "r²SCAN", "program": "our DFT code", "energy_above_hull_meV_per_atom": 66, "magnetic_order": "antiferromagnetic"}, "notes_on_the_results": {"notes": ["Within 1.5 eV of the Fermi level the density of states, per eV and atom and averaged over about 0.1 eV, is highest (0.92) at −0.70 eV. It stays above half of that from −1.18 to −0.28 eV. Within 1.5 eV of the Fermi level it is lowest (0.19) at +0.20 eV.", "The remaining notes are on the crystal's structure and ground state.", "Against the structure on which the magnetic orders were first compared, the lowest one's relaxation strains the crystal by up to 1.9%."]}, "run_times": {"this_property": ["Our DFT code, r²SCAN single point with density of states (14 atoms, 7×7×7 k-mesh, 12×12×12 k-mesh for the density of states, spin-polarised): 38 s on 16 vCPUs (AMD EPYC)."]}}